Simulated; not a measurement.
{"formula": "Ca2CuGa3", "space_group": "Pmm2", "property": "electric field gradients and quadrupole couplings", "method": {"name": "r²SCAN", "program": "dft", "known_error": "In our tests on 74 crystals, 83 quadrupole couplings of various elements lay typically 10% from the measured ones, and within 25% four times in five, though small ones can be far off."}, "notes": ["The gradients are for atoms at rest. Vzz is the tensor's principal value of largest size. A coupling is the size of eQVzz/h, for the isotope's tabulated quadrupole moment Q (Stone, IAEA, INDC(NDS)-0833, 2021). A site's number counts its element's sites in the structure's order."], "caution": "Some of these results are doubtful; see the notes after them.", "values": {"sites": {"Ca1": {"Vzz_1e21_V_per_m2": -0.02}, "Ca2": {"Vzz_1e21_V_per_m2": 0.12, "asymmetry": 0.31, "isotope": "43Ca", "quadrupole_coupling_size_MHz": 0.117, "highest_NQR_line_MHz": 0.025}, "Cu": {"Vzz_1e21_V_per_m2": 6.7, "asymmetry": 0.42, "Vzz_axis": "along a", "isotope": "63Cu", "quadrupole_coupling_size_MHz": 35.6, "highest_NQR_line_MHz": 18.3}, "Ga1": {"Vzz_1e21_V_per_m2": 10.4, "asymmetry": 0.39, "isotope": "69Ga", "quadrupole_coupling_size_MHz": 42.9, "highest_NQR_line_MHz": 22.0}, "Ga2": {"Vzz_1e21_V_per_m2": 9.53, "asymmetry": 0.23, "isotope": "69Ga", "quadrupole_coupling_size_MHz": 39.4, "highest_NQR_line_MHz": 19.9}, "Ga3": {"Vzz_1e21_V_per_m2": 9.37, "asymmetry": 0.1, "isotope": "69Ga", "quadrupole_coupling_size_MHz": 38.8, "highest_NQR_line_MHz": 19.4}}}, "structure": {"cell": {"a": 3.823, "b": 4.318, "c": 7.636}, "sites": [["Ca", "1a", 0, 0, 0], ["Ca", "1b", 0, 0.5, 0.4866], ["Cu", "1c", 0.5, 0, 0.3267], ["Ga", "1c", 0.5, 0, 0.6513], ["Ga", "1d", 0.5, 0.5, 0.1663], ["Ga", "1d", 0.5, 0.5, 0.8285]], "relaxed_in": "r²SCAN", "starting_structure": "a calculated one from the Alexandria database"}, "ground_state": {"method": "r²SCAN", "program": "dft", "energy_above_hull_meV_per_atom": 18, "magnetic_order": "none"}, "notes_on_the_results": {"notes": ["By Löwdin's projections, Cu's d orbitals hold 9.73 electrons, and dxy + dx²−y² − (dxz + dyz)/2 − dz² is −0.05, with z along the axis of Vzz. These counts move charge from anions to cations, so they compare only between sites with like neighbours, and to about 0.03 electron. A positive imbalance makes Vzz more positive, but uneven p orbitals, which aren't counted, often outweigh it.", "At Ca1, Ca2, Ga1, Ga2 and Ga3, a coarser mesh of k-points may change the gradient by up to a quarter, or by 0.04 × 10²¹ V/m² where it is small.", "At Ca1 the asymmetry comes out as 0.12, and 43Ca's coupling and highest NQR line as 0.015 and 0.003 MHz. Only Vzz is given as a value, and it shows only that the gradient is near zero, since in a metal so small a one may be mostly the k-mesh's noise.", "The remaining notes are on the crystal's structure and ground state.", "The crystal lies 18 meV per atom above another structure of this formula, one from Alexandria in space group Cm."]}, "run_times": {"this_property": ["r²SCAN single point with electric field gradients (6 atoms, 3,120 k-points): 29 s on 16 vCPUs (AMD EPYC).", "r²SCAN single point with electric field gradients (6 atoms, 1,452 k-points): 56 s on 4 vCPUs (Intel Xeon).", "r²SCAN single point (6 atoms, 700 k-points): 40 s on 4 vCPUs (Intel Xeon).", "Together these used 14 vCPU-minutes."]}}